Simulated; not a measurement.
{"material": "amorphous Ge₅₆Ti₄₄ oxide", "family": "optical oxide films and glasses", "design": {"base": "Ge", "second": "Ti", "second_percent": 44, "third": null, "third_percent": 0, "fourth": null, "fourth_percent": 0}, "nominal_atomic_percent": {"Ge": 18.67, "O": 66.67, "Ti": 14.67}, "method": "One cell of this glass, which learned potentials quenched from the melt and DFT then relaxed. One cell's values scatter about the glass's. Springs kept the hot anions from pairing. So fast a quench leaves more disorder than a real glass has, and the composition may really crystallise or unmix. VASP then calculated the cells in r²SCAN+rVV10 at one k-point, without spin. A cell counts as relaxed if no force is over 0.15 eV/Å. A learned potential proposes how the ions follow a strain or a field, and directions in which it slides are pinned. That can leave one cell's modulus a fifth too high. The moduli are Voigt's averages, an upper bound. Neighbours are counted within 1.32 times the cation's usual distance to its three nearest anions, and their means are over the cations. The mean bond length averages each kind of bond's median. The formation energy is from the elements' crystals and molecules, whose runs had their own cutoff and k-meshes, with no correction. The electrons' responses are plain r²SCAN's. The spectrum is of independent electrons on a finer mesh, with the empty bands raised by HSE06's shift. Tauc's line is fitted where α is 30,000 to 200,000 per cm, and no gap is given where it ends well below the cells' lowest transitions. The index is at 633 nm, from ε∞ in a finite field, with that spectrum's dispersion.", "check_against_measurements": {"summary": "Against measurements on dense films and bulk glasses of oxides and oxynitrides, this method's mean error, and its root-mean-square error in a change, were: density 1% low and 5% (45 cases); Young's modulus 18% low and 21% (29 cases); index 1% high and 3% (34 cases); dielectric constant κ 3% low and 37% (76 cases); Tauc gap 13% low and 23% (31 cases, and 1 with no value). Over amorphous materials of all sorts, they were 1% high and 2% for 50 bond lengths, and 1% high and 13% for 53 coordination numbers. No formation energy or thermal conductivity was compared.", "properties": {"density": {"bar": "met", "least_change_taken_as_resolved": "12%"}, "Young's modulus": {"bar": "missed, with an error in a change of 21% (23% among films), against a bar of 11% and 64% for predicting no change", "least_change_taken_as_resolved": "26%"}, "refractive index": {"bar": "missed, with an error in a change of 4.1% among films, against a bar of 3.5% and 19% for predicting no change", "least_change_taken_as_resolved": "7%"}, "dielectric constant κ": {"bar": "missed, with an error in a change of 37% (45% among films), against a bar of 15% and 90% for predicting no change", "least_change_taken_as_resolved": "57%"}, "Tauc gap": {"bar": "missed, with an error in a change of 23%, against a bar of 9% and 39% for predicting no change", "least_change_taken_as_resolved": "26%"}, "mean bond length": {"bar": "missed, with an error in a change of 2.7% among films, against a bar of 2% and 22% for predicting no change", "least_change_taken_as_resolved": "4%"}, "mean coordination number": {"bar": "missed, with an error in a change of 13% (15% among films), against a bar of 10% and 69% for predicting no change", "least_change_taken_as_resolved": "17%"}}}, "atoms_in_the_cell": {"Ge": 19, "O": 68, "Ti": 15}, "density_g_per_cm3": 3.762, "youngs_modulus_gpa": 64.26, "mean_coordination": 4.471, "mean_bond_length_angstrom": 1.807, "formation_energy_ev_per_atom": -2.393, "static_dielectric_constant": 10.056, "refractive_index": 1.909, "tauc_gap_ev": 4.804, "bulk_modulus_gpa": 50.983, "shear_modulus_gpa": 24.908, "electronic_dielectric_constant": 3.51, "hse06_gap_between_levels_at_gamma_ev": 4.81, "failures": [], "structure_from_the_learned_potential": {"cubic_cell_side_angstrom": 11.324, "positions_angstrom": {"Ge": [[6.494, 9.337, 5.721], [3.989, 1.563, 5.03], [8.163, 7.566, 0.02], [11.215, 7.554, 10.306], [6.391, 4.426, 9.207], [2.369, 4.935, 1.229], [2.024, 0.329, 7.326], [1.359, 9.535, 2.862], [8.232, 1.202, 1.514], [4.041, 2.462, 8.804], [5.723, 2.27, 2.666], [1.205, 5.028, 9.58], [4.477, 10.643, 9.113], [10.898, 2.44, 4.446], [11.139, 9.181, 7.445], [6.873, 2.557, 5.61], [2.144, 3.458, 6.23], [2.604, 2.136, 0.354], [3.611, 10.409, 0.813]], "O": [[8.214, 1.996, 6.498], [2.789, 7.893, 6.556], [2.788, 3.291, 1.657], [7.467, 10.721, 6.055], [0.182, 2.503, 2.786], [9.461, 9.172, 4.506], [0.231, 10.822, 3.146], [1.008, 7.246, 0.301], [10.445, 4.834, 1.496], [9.95, 1.509, 8.525], [5.383, 1.688, 6.084], [9.933, 7.595, 0.239], [5.478, 5.005, 10.59], [5.885, 9.75, 8.738], [1.146, 10.158, 6.672], [5.083, 3.711, 8.218], [10.152, 0.922, 4.95], [1.463, 5.702, 2.497], [6.833, 4.27, 5.912], [8.641, 0.671, 11.247], [9.724, 3.742, 4.491], [8.014, 8.026, 9.672], [0.898, 1.817, 0.062], [0.314, 8.149, 2.895], [11.153, 6.088, 9.34], [4.652, 7.059, 8.541], [10.914, 7.786, 6.405], [7.665, 0.495, 8.718], [0.164, 8.846, 9.162], [5.387, 3.818, 1.971], [3.179, 2.971, 10.222], [0.654, 2.653, 5.843], [6.993, 5.774, 8.254], [4.794, 9.755, 5.679], [9.094, 2.742, 1.821], [0.782, 3.567, 8.71], [5.628, 6.871, 2.231], [2.212, 5.066, 6.748], [7.528, 5.045, 2.918], [4.927, 6.113, 6.116], [2.867, 2.209, 7.451], [1.193, 0.703, 8.786], [2.562, 9.338, 4.09], [3.659, 9.914, 10.46], [8.335, 6.631, 5.529], [2.049, 9.842, 1.305], [10.111, 2.789, 10.675], [6.69, 8.037, 6.909], [6.499, 1.336, 1.416], [3.246, 3.15, 4.917], [4.859, 1.012, 9.262], [4.877, 9.766, 1.787], [3.547, 6.043, 0.662], [9.824, 10.273, 7.394], [7.675, 5.932, 0.393], [3.656, 0.834, 0.764], [6.689, 8.812, 4.062], [7.472, 3.214, 9.732], [4.469, 1.254, 3.387], [8.697, 11.292, 2.634], [5.587, 7.707, 10.658], [3.358, 10.545, 7.766], [2.73, 0.41, 5.596], [10.018, 6.339, 3.401], [1.158, 4.489, 11.292], [7.008, 2.345, 3.877], [2.715, 5.835, 9.232], [7.605, 8.662, 1.264]], "Ti": [[9.238, 4.638, 2.996], [4.339, 6.459, 10.373], [0.061, 6.676, 1.863], [8.595, 0.314, 7.21], [6.777, 5.988, 6.374], [6.162, 8.596, 2.35], [8.52, 1.72, 9.765], [10.857, 3.068, 1.066], [3.04, 9.52, 5.818], [6.349, 8.015, 8.875], [6.341, 5.367, 1.564], [9.904, 10.805, 3.855], [3.516, 6.377, 7.19], [9.79, 7.461, 4.95], [0.087, 2.068, 9.468]]}}, "structure_relaxed_by_dft": {"cubic_cell_side_angstrom": 11.204, "positions_angstrom": {"Ge": [[6.584, 9.31, 5.522], [3.863, 1.515, 4.893], [7.875, 7.403, 11.142], [10.938, 7.714, 10.045], [6.451, 4.239, 9.061], [2.203, 5.206, 1.133], [1.989, 0.396, 7.289], [1.284, 9.856, 3.212], [8.195, 0.458, 1.494], [4.023, 2.49, 8.751], [5.743, 1.877, 2.504], [1.229, 5.175, 9.348], [4.404, 10.61, 9.184], [10.761, 2.344, 4.51], [10.962, 9.187, 7.214], [6.65, 2.524, 5.462], [2.086, 3.404, 6.186], [2.655, 2.345, 0.434], [3.502, 10.53, 1.0]], "O": [[7.83, 2.268, 6.674], [2.758, 7.872, 6.703], [2.7, 3.602, 1.661], [7.546, 10.786, 5.573], [0.265, 2.117, 2.923], [8.981, 8.815, 4.653], [0.119, 10.741, 4.151], [0.961, 7.733, 0.11], [10.282, 4.316, 1.648], [9.827, 1.507, 8.332], [5.21, 1.636, 5.994], [9.742, 7.449, 0.172], [5.51, 4.873, 10.434], [5.812, 9.69, 8.824], [1.237, 10.038, 6.715], [5.074, 3.682, 8.061], [9.54, 1.198, 5.022], [1.315, 6.095, 2.329], [6.431, 4.249, 5.494], [8.503, 0.137, 11.015], [9.982, 3.922, 4.485], [8.088, 7.898, 9.451], [0.969, 1.933, 0.115], [0.181, 8.616, 2.667], [11.185, 6.353, 8.96], [4.803, 7.041, 8.45], [10.859, 7.709, 6.287], [7.688, 0.271, 8.457], [10.87, 9.096, 8.973], [5.54, 3.336, 1.589], [3.129, 3.112, 10.107], [0.646, 2.418, 5.939], [7.089, 5.501, 8.018], [4.879, 9.692, 5.754], [8.997, 1.991, 1.827], [0.704, 3.654, 8.624], [5.637, 6.508, 2.095], [2.202, 5.036, 6.631], [7.535, 4.651, 2.84], [4.907, 6.246, 6.004], [2.84, 2.199, 7.409], [1.163, 0.743, 8.777], [2.544, 9.158, 4.183], [3.49, 9.955, 10.523], [8.334, 6.194, 5.327], [1.922, 10.59, 1.76], [9.93, 2.394, 10.623], [6.892, 8.047, 6.761], [6.451, 0.589, 1.547], [3.092, 3.094, 4.79], [4.889, 1.085, 9.273], [4.599, 9.478, 1.82], [3.482, 6.205, 0.531], [9.825, 10.366, 6.635], [7.729, 5.694, 0.353], [3.8, 1.063, 0.741], [6.456, 8.548, 3.95], [7.372, 2.929, 9.696], [4.33, 1.104, 3.273], [8.841, 10.631, 2.727], [5.888, 7.512, 10.576], [3.378, 10.559, 7.77], [2.683, 0.356, 5.541], [9.915, 6.565, 3.121], [1.032, 4.846, 11.062], [6.928, 2.058, 3.805], [2.844, 5.807, 9.037], [7.457, 8.51, 1.255]], "Ti": [[9.291, 4.825, 3.081], [4.48, 6.386, 10.237], [0.016, 7.197, 1.661], [8.602, 0.61, 6.993], [6.71, 5.839, 6.203], [5.952, 8.299, 2.253], [8.441, 1.43, 9.701], [10.617, 2.59, 1.287], [3.122, 9.452, 5.878], [6.437, 8.036, 8.642], [6.423, 5.001, 1.471], [9.497, 10.602, 4.403], [3.526, 6.345, 7.139], [9.69, 7.266, 4.912], [0.079, 2.122, 9.379]]}}, "run_times": ["melt and quench on the learned potential PET-MAD-S 1.6 (with VASP's single points, to correct its pressure), 6 runs (102 atoms): 5,621 to 11,117 s each on 4 vCPUs (AMD EPYC, Intel Xeon).", "r²SCAN+rVV10 relaxation in VASP, 6 runs (102 atoms): 850 to 3,802 s each on 16 vCPUs (AMD EPYC, Intel Xeon).", "r²SCAN response to a field in VASP, 4 runs (102 atoms): 1,979 to 2,635 s each on 16 vCPUs (AMD EPYC, Intel Xeon).", "r²SCAN+rVV10 force constants in VASP, 4 runs (102 atoms): 1,360 to 2,421 s each on 16 vCPUs (AMD EPYC, Intel Xeon).", "r²SCAN+rVV10 elastic constants in VASP, 6 runs (102 atoms): 1,976 to 6,214 s each on 16 vCPUs (AMD EPYC, Intel Xeon).", "HSE06 levels in VASP, 4 runs (102 atoms): 368 to 459 s each on 16 vCPUs (AMD EPYC).", "r²SCAN optical spectrum in VASP, 4 runs (102 atoms): 670 to 1,221 s each on 16 vCPUs (AMD EPYC, Intel Xeon)."]}